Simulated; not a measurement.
{"material": "amorphous Zn₃₃In₂₉Ga₂₈Si₁₀ oxide", "family": "amorphous oxide semiconductors", "design": {"base": "Zn", "second": "In", "second_percent": 29, "third": "Ga", "third_percent": 28, "fourth": "Si", "fourth_percent": 10}, "nominal_atomic_percent": {"Ga": 11.74, "In": 12.16, "O": 58.07, "Si": 4.19, "Zn": 13.84}, "method": "One cell of this glass, which learned potentials quenched from the melt and DFT then relaxed. One cell's values scatter about the glass's. Springs kept the hot anions from pairing. So fast a quench leaves more disorder than a real glass has, and the composition may really crystallise or unmix. VASP then calculated the cells in r²SCAN+rVV10 at one k-point, without spin. A cell counts as relaxed if no force is over 0.15 eV/Å. A learned potential proposes how the ions follow a strain or a field, and directions in which it slides are pinned. That can leave one cell's modulus a fifth too high. The moduli are Voigt's averages, an upper bound. Neighbours are counted within 1.32 times the cation's usual distance to its three nearest anions, and their means are over the cations. The mean bond length averages each kind of bond's median. The formation energy is from the elements' crystals and molecules, whose runs had their own cutoff and k-meshes, with no correction. The electrons' responses are plain r²SCAN's. ε∞ is from our DFT code, by perturbation theory on a 3×3×3 mesh, with the cells as VASP had relaxed them. The ions' part of κ is VASP's, with Born charges from a finite field at one k-point. The spectrum is VASP's, of independent electrons on a 3×3×3 mesh, with the empty bands raised by HSE06's shift. Tauc's line is fitted where α is 30,000 to 200,000 per cm, and no gap is given where it ends well below the cells' lowest transitions. The index is at 633 nm, from our DFT code's ε∞, with that spectrum's dispersion.", "check_against_measurements": {"summary": "Against measurements on dense films and bulk glasses of oxides and oxynitrides, this method's mean error, and its root-mean-square error in a change, were: density 1% low and 5% (45 cases); Young's modulus 18% low and 21% (29 cases); index 1% high and 3% (34 cases); dielectric constant κ 3% low and 37% (76 cases); Tauc gap 13% low and 23% (31 cases, and 1 with no value). Over amorphous materials of all sorts, they were 1% high and 2% for 50 bond lengths, and 1% high and 13% for 53 coordination numbers. No formation energy or thermal conductivity was compared. Those cases had ε∞ from VASP's finite field at one k-point, so the index and κ with our DFT code's ε∞ haven't been compared with measurements.", "properties": {"density": {"bar": "met", "least_change_taken_as_resolved": "12%"}, "Young's modulus": {"bar": "missed, with an error in a change of 21% (23% among films), against a bar of 11% and 64% for predicting no change", "least_change_taken_as_resolved": "26%"}, "refractive index": {"bar": "missed, with an error in a change of 4.1% among films, against a bar of 3.5% and 19% for predicting no change", "least_change_taken_as_resolved": "7%"}, "dielectric constant κ": {"bar": "missed, with an error in a change of 37% (45% among films), against a bar of 15% and 90% for predicting no change", "least_change_taken_as_resolved": "57%"}, "mean bond length": {"bar": "missed, with an error in a change of 2.7% among films, against a bar of 2% and 22% for predicting no change", "least_change_taken_as_resolved": "4%"}, "mean coordination number": {"bar": "missed, with an error in a change of 13% (15% among films), against a bar of 10% and 69% for predicting no change", "least_change_taken_as_resolved": "17%"}}}, "atoms_in_the_cell": {"Ga": 12, "In": 12, "O": 58, "Si": 4, "Zn": 14}, "density_g_per_cm3": 5.606, "youngs_modulus_gpa": 102.876, "mean_coordination": 4.714, "mean_bond_length_angstrom": 1.99, "formation_energy_ev_per_atom": -1.931, "static_dielectric_constant": 12.419, "refractive_index": 2.002, "bulk_modulus_gpa": 88.3, "shear_modulus_gpa": 39.391, "electronic_dielectric_constant": 3.849, "hse06_gap_between_levels_at_gamma_ev": 2.768, "failures": [], "structure_from_the_learned_potential": {"cubic_cell_side_angstrom": 10.77, "positions_angstrom": {"Ga": [[0.252, 5.755, 1.979], [9.09, 4.728, 7.777], [9.845, 0.611, 5.476], [1.177, 5.21, 7.154], [3.187, 9.803, 4.833], [9.012, 7.823, 1.525], [8.231, 8.561, 9.251], [6.148, 6.268, 8.486], [0.272, 2.876, 2.694], [4.809, 4.049, 10.24], [7.754, 3.388, 9.618], [6.309, 2.414, 1.801]], "In": [[4.155, 4.513, 6.573], [0.419, 0.441, 0.059], [4.38, 1.486, 7.852], [8.681, 3.227, 4.404], [0.575, 9.466, 2.998], [1.767, 2.1, 5.452], [3.499, 4.33, 2.672], [5.939, 9.598, 2.805], [3.128, 1.042, 2.572], [5.536, 9.026, 7.016], [5.916, 7.223, 0.839], [3.399, 9.688, 10.199]], "O": [[8.127, 1.209, 4.332], [9.821, 0.902, 9.236], [1.871, 0.264, 4.195], [1.19, 8.826, 6.898], [8.572, 4.467, 6.046], [10.094, 6.529, 0.616], [7.395, 1.966, 8.568], [9.953, 8.355, 8.831], [6.493, 5.689, 4.246], [0.565, 0.73, 6.818], [6.411, 3.313, 0.122], [5.759, 0.286, 6.96], [3.243, 3.924, 0.438], [6.978, 7.851, 8.067], [4.527, 0.648, 9.744], [7.972, 9.096, 2.632], [8.633, 0.318, 6.88], [6.935, 0.724, 1.527], [6.604, 9.227, 5.057], [4.61, 2.493, 2.407], [10.307, 7.339, 2.997], [5.321, 5.159, 1.886], [7.315, 3.662, 2.81], [2.082, 5.962, 2.447], [2.846, 5.913, 7.568], [1.005, 3.425, 7.007], [2.29, 8.48, 3.644], [4.098, 8.388, 8.507], [5.261, 9.288, 0.663], [7.626, 6.284, 1.942], [3.675, 5.316, 4.618], [5.646, 5.962, 6.757], [7.598, 10.294, 9.247], [1.522, 5.201, 9.717], [2.056, 2.835, 3.31], [1.383, 2.403, 10.006], [4.035, 8.275, 5.618], [10.166, 9.609, 1.251], [2.652, 7.836, 0.112], [10.53, 2.178, 4.647], [3.699, 2.555, 6.112], [8.897, 7.267, 5.687], [10.14, 4.508, 3.308], [4.901, 7.703, 2.7], [4.461, 10.658, 3.741], [1.654, 10.43, 9.067], [10.252, 1.476, 1.805], [2.178, 10.635, 1.163], [5.063, 5.974, 9.978], [10.416, 5.973, 7.881], [4.641, 3.542, 8.493], [7.742, 7.966, 0.096], [3.004, 10.64, 6.734], [10.017, 9.828, 4.567], [9.542, 3.6, 9.145], [7.515, 5.07, 8.773], [0.699, 4.027, 1.177], [0.873, 6.194, 5.607]], "Si": [[8.406, 0.707, 8.452], [6.725, 5.222, 2.726], [1.669, 3.864, 10.639], [1.546, 10.328, 7.448]], "Zn": [[2.838, 7.814, 7.112], [8.777, 0.195, 2.216], [0.2, 2.356, 8.436], [3.081, 6.531, 9.558], [6.895, 0.412, 5.506], [6.192, 0.012, 10.531], [10.74, 6.714, 9.681], [10.031, 6.132, 4.559], [2.165, 6.614, 4.339], [8.401, 8.737, 4.531], [7.394, 6.094, 5.882], [3.045, 7.718, 1.948], [10.25, 7.862, 6.959], [4.935, 6.891, 4.486]]}}, "structure_relaxed_by_dft": {"cubic_cell_side_angstrom": 10.729, "positions_angstrom": {"Ga": [[0.246, 5.731, 1.964], [9.056, 4.744, 7.795], [9.809, 0.598, 5.44], [1.175, 5.187, 7.144], [3.175, 9.772, 4.815], [8.983, 7.803, 1.508], [8.221, 8.549, 9.206], [6.099, 6.285, 8.469], [0.262, 2.862, 2.704], [4.785, 4.021, 10.213], [7.713, 3.371, 9.573], [6.297, 2.391, 1.812]], "In": [[4.148, 4.493, 6.541], [0.396, 0.42, 0.051], [4.381, 1.492, 7.816], [8.638, 3.226, 4.414], [0.589, 9.438, 2.957], [1.775, 2.093, 5.433], [3.498, 4.323, 2.678], [5.907, 9.565, 2.793], [3.113, 1.05, 2.562], [5.54, 8.991, 6.978], [5.894, 7.189, 0.848], [3.373, 9.645, 10.161]], "O": [[8.091, 1.205, 4.28], [9.748, 0.899, 9.199], [1.849, 0.274, 4.178], [1.206, 8.792, 6.848], [8.508, 4.417, 6.074], [10.048, 6.498, 0.595], [7.351, 1.991, 8.455], [9.959, 8.389, 8.796], [6.481, 5.619, 4.251], [0.547, 0.727, 6.796], [6.381, 3.258, 0.122], [5.743, 0.289, 6.918], [3.222, 3.879, 0.456], [6.999, 7.823, 7.993], [4.484, 0.662, 9.712], [7.936, 9.06, 2.615], [8.587, 0.285, 6.833], [6.89, 0.69, 1.537], [6.567, 9.173, 5.015], [4.604, 2.489, 2.435], [10.297, 7.331, 2.98], [5.325, 5.13, 1.869], [7.327, 3.638, 2.783], [2.084, 5.936, 2.422], [2.85, 5.887, 7.554], [1.029, 3.395, 6.988], [2.297, 8.459, 3.614], [4.124, 8.342, 8.489], [5.204, 9.245, 0.662], [7.62, 6.283, 1.967], [3.673, 5.304, 4.603], [5.599, 5.972, 6.732], [7.528, 10.269, 9.202], [1.514, 5.164, 9.676], [2.054, 2.836, 3.309], [1.371, 2.362, 9.97], [4.026, 8.254, 5.607], [10.121, 9.554, 1.215], [2.561, 7.808, 0.083], [10.487, 2.184, 4.631], [3.716, 2.543, 6.06], [8.863, 7.224, 5.667], [10.084, 4.506, 3.302], [4.879, 7.666, 2.696], [4.451, 10.641, 3.736], [1.635, 10.378, 9.042], [10.218, 1.445, 1.813], [2.153, 10.578, 1.178], [5.03, 5.948, 9.966], [10.387, 5.987, 7.868], [4.616, 3.536, 8.455], [7.696, 7.924, 0.075], [2.994, 10.632, 6.716], [9.995, 9.77, 4.539], [9.516, 3.593, 9.149], [7.463, 5.071, 8.763], [0.679, 3.992, 1.176], [0.886, 6.149, 5.581]], "Si": [[8.342, 0.709, 8.391], [6.727, 5.193, 2.718], [1.652, 3.829, 10.601], [1.537, 10.293, 7.421]], "Zn": [[2.845, 7.772, 7.091], [8.736, 0.191, 2.231], [0.184, 2.331, 8.394], [3.077, 6.49, 9.524], [6.854, 0.412, 5.447], [6.144, 0.016, 10.5], [0.038, 6.762, 9.657], [10.002, 6.116, 4.537], [2.172, 6.61, 4.317], [8.372, 8.689, 4.507], [7.361, 6.063, 5.896], [3.033, 7.682, 1.914], [10.22, 7.844, 6.918], [4.942, 6.873, 4.487]]}}, "run_times": ["r²SCAN response to a field in our DFT code, 4 runs (100 to 103 atoms): 26 to 30 s each on one H100."]}